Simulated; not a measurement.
{"formula": "RaBrCl", "space_group": "Pnma", "property": "electric field gradients and quadrupole couplings", "method": {"name": "r²SCAN+rVV10", "program": "dft", "known_error": "In our tests on 74 crystals, 83 quadrupole couplings of various elements lay typically 10% from the measured ones, and within 25% four times in five, though small ones can be far off."}, "notes": ["The gradients are for atoms at rest. Vzz is the tensor's principal value of largest size. A coupling is the size of eQVzz/h, for the isotope's tabulated quadrupole moment Q (Stone, IAEA, INDC(NDS)-0833, 2021).", "We haven't compared a gradient at Ra with measurement, so the known error doesn't cover it.", "The values leave out spin–orbit coupling.", "The remaining notes are on the crystal's structure and ground state.", "Rough estimates, from structures that learned potentials relaxed, put some other structures of this formula higher, and DFT didn't calculate them.", "Nearly all the compounds of Ra from which the hull is built are copies of like elements' compounds, so a missing competing phase is likelier than usual.", "The gap of a halide in r²SCAN+rVV10 is typically 25 to 35% too narrow, by our tests.", "With spin–orbit coupling a gap in r²SCAN+rVV10 is usually too narrow, so it needn't be nearer the real one than the gap without."], "caution": "Some of these results are doubtful; see the notes after them.", "values": {"sites": {"Ra": {"Vzz_1e21_V_per_m2": -9.44, "asymmetry": 0.93}, "Br": {"Vzz_1e21_V_per_m2": -4.09, "asymmetry": 0.17, "isotope": "79Br", "quadrupole_coupling_size_MHz": 30.5, "highest_NQR_line_MHz": 15.3}, "Cl": {"Vzz_1e21_V_per_m2": 1.55, "asymmetry": 0.09, "Vzz_axis": "at 51° to its shortest bond (to Ra)", "isotope": "35Cl", "quadrupole_coupling_size_MHz": 3.07, "highest_NQR_line_MHz": 1.54}}}, "structure": {"cell": {"a": 8.302, "b": 4.933, "c": 9.706}, "sites": [["Ra", "4c", 0.2375, 0.25, 0.1211], ["Br", "4c", 0.4696, 0.25, 0.8259], ["Cl", "4c", 0.3563, 0.25, 0.4327]], "relaxed_in": "r²SCAN+rVV10", "starting_structure": "a guess, made by putting other elements into another crystal's structure, with its cell estimated from like compounds, by learned potentials and a fit to DFT's volumes"}, "ground_state": {"method": "r²SCAN+rVV10", "program": "dft", "energy_above_hull_meV_per_atom": 0, "magnetic_order": "none"}, "notes_on_the_results": {"notes": ["Among the atoms of Cl, Vzz lies along 2 different directions.", "By Löwdin's projections, Cl's p orbital along the axis of Vzz holds 1.81 electrons, and the two across it 1.83 each on average. These counts move charge from anions to cations, so they compare only between sites with like neighbours, and to about 0.03 electron. In our tests an imbalance of under 0.2 electron followed the gradient poorly.", "Where the asymmetry is near 1, Vzz's sign and axis say little."]}, "run_times": {"this_property": ["r²SCAN+rVV10 single point with electric field gradients (12 atoms, 108 k-points): 66 s on 4 vCPUs (Intel Xeon).", "r²SCAN+rVV10 single point (12 atoms, 108 k-points): 71 s on 4 vCPUs (Intel Xeon).", "Together these used 9.1 vCPU-minutes."]}}